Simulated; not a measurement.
{"formula": "BiAlS3", "space_group": "P2_1/c", "property": "lattice thermal conductivity", "of": {"temperature_K": 600}, "method": {"name": "the phonons' Boltzmann equation with three-phonon, four-phonon and isotope scattering, and wave-like tunnelling between branches, on forces from r²SCAN+rVV10", "program": "The DFT code, phono3py 4.13 and FourPhonon 1.3, with our own scripts for the force constants", "known_error": "In our test of r²SCAN near 300 K on 7 crystals with such strongly damped phonons, it was typically a factor of 1.4 from the measured value, and mostly too low."}, "notes": ["The crystal is taken as perfectly ordered, and any mixing of its elements on one kind of site, as in a solid solution, would usually lower the conductivity, and greatly if their masses differ widely.", "The conductivity is a mean over directions, for the perfect lattice as it is at 0 K, whether or not that survives to this temperature.", "The force constants were fitted to the forces in 70 randomly displaced supercells, with Born charges found by perturbation theory with r²SCAN.", "The strongest bonds set the cubic forces' share, which says little of a loosely held atom.", "The carriers' medians are weighted by the heat that each mode carries, and that of the free path needn't be the product of the other two. These medians follow whichever modes still carry the heat, so more scattering can raise them.", "Branches are counted from the lowest at each wavevector.", "The phonons' mesh has 315 wavevectors, and a listed mode's share of the heat is that of all its equivalent wavevectors together. The modes nearest Γ also stand for the longer waves that the mesh misses, so their shares, and those of the lowest frequencies, depend on the mesh.", "Tunnelling between branches is in the conductivity, and is left out of the shares of the heat and of the medians.", "An element's sites are numbered in the order in which the structure lists them.", "Wavevectors q are in the reciprocal axes of the conventional cell.", "The vibrations are calculated without spin–orbit coupling, which can shift them with such heavy atoms.", "The remaining notes are on the crystal's structure and ground state.", "Without spin–orbit coupling, the gap in r²SCAN+rVV10 of a compound of Pb, Bi or Po can be far wider than the real one, as it is in PbTe and Bi₂Te₃.", "With spin–orbit coupling a gap in r²SCAN+rVV10 is usually too narrow, so it needn't be nearer the real one than the gap without."], "caution": "Some of these results are doubtful; see the notes after them.", "structure": {"cell": {"a": 8.259, "b": 6.113, "c": 10.241, "beta": 113.94}, "sites": [["Bi", "4e", 0.2001, 0.2395, 0.2179], ["Al", "4e", 0.4157, 0.736, 0.9403], ["S", "4e", 0.1366, 0.6571, 0.7703], ["S", "4e", 0.3059, 0.0842, 0.9775], ["S", "4e", 0.4667, 0.5604, 0.1517]], "relaxed_in": "r²SCAN+rVV10", "starting_structure": "a calculated one from the Alexandria database"}, "values": {"conductivity_W_per_m_K": 0.98, "conductivity_by_axis_W_per_m_K": {"a": 0.95, "b": 1.3, "c": 0.69}, "principal_conductivities_W_per_m_K": [0.67, 0.95, 1.3], "isotopically_pure_conductivity_W_per_m_K": 0.99, "conductivity_in_100_nm_grains_W_per_m_K": 0.82, "conductivity_by_axis_within_one_100_nm_grain_W_per_m_K": {"a": 0.78, "b": 1.1, "c": 0.57}, "frequency_below_which_heat_is_carried_in_100_nm_grains_cm-1": {"50%": 32, "90%": 175}, "percent_of_heat_by_the_lowest_three_branches_in_100_nm_grains": 63, "lattice_thermal_diffusivity_mm2_per_s": 0.58, "isochoric_heat_capacity_MJ_per_m3_K": 1.7, "heat_carriers": {"median_free_path_nm": 17, "median_speed_km_per_s": 1.9, "median_lifetime_ps": 9.1, "percent_of_heat_capacity_that_carries_half_the_heat": 0.54}, "frequency_below_which_heat_is_carried_cm-1": {"50%": 29, "90%": 130}, "percent_of_heat_by_frequency_cm-1": {"0 to 25": 43, "25 to 50": 34, "50 to 75": 8, "75 to 100": 3, "100 to 125": 2, "125 to 150": 2, "150 to 175": 1, "175 to 200": 1, "200 to 225": 1, "225 to 250": 1, "over 250": 5}, "percent_of_heat_by_branch": {"1": 23, "2": 31, "3": 17, "4": 5, "5": 3, "6": 2, "7 to 60": 20}, "modes_that_carry_the_most_heat": [{"branch": 2, "at": "q = (0, 1/9, 0)", "equivalent_wavevectors": 2, "frequency_cm-1": 14, "speed_km_per_s": 2.4, "lifetime_ps": 58, "percent_of_heat": 4.3}, {"branch": 2, "at": "q = (0, 0, 1/5)", "equivalent_wavevectors": 2, "frequency_cm-1": 17, "speed_km_per_s": 2.3, "lifetime_ps": 51, "percent_of_heat": 3.9}, {"branch": 3, "at": "q = (0, 1/9, 0)", "equivalent_wavevectors": 2, "frequency_cm-1": 24, "speed_km_per_s": 3.5, "lifetime_ps": 18, "percent_of_heat": 3.2}, {"branch": 3, "at": "q = (1/7, 0, 0)", "equivalent_wavevectors": 2, "frequency_cm-1": 23, "speed_km_per_s": 3.3, "lifetime_ps": 20, "percent_of_heat": 3.0}, {"branch": 2, "at": "q = (1/7, 1/9, 0)", "equivalent_wavevectors": 4, "frequency_cm-1": 20, "speed_km_per_s": 2.1, "lifetime_ps": 23, "percent_of_heat": 2.4}, {"branch": 2, "at": "q = (1/7, 1/9, −1/5)", "equivalent_wavevectors": 4, "frequency_cm-1": 20, "speed_km_per_s": 2.2, "lifetime_ps": 20, "percent_of_heat": 2.4}, {"branch": 2, "at": "q = (1/7, 0, 0)", "equivalent_wavevectors": 2, "frequency_cm-1": 15, "speed_km_per_s": 2.3, "lifetime_ps": 32, "percent_of_heat": 2.2}, {"branch": 1, "at": "q = (1/7, 0, −1/5)", "equivalent_wavevectors": 2, "frequency_cm-1": 14, "speed_km_per_s": 2.2, "lifetime_ps": 31, "percent_of_heat": 2.2}], "heat_capacity_weighted_anharmonic_linewidth_percent_of_frequency": 5.7, "cubic_forces_at_classical_thermal_displacements_percent_of_harmonic": 23, "four_phonon_percent_of_heat_carrying_phonons_scattering": 12, "tunnelling_percent_of_conductivity": 27}, "ground_state": {"method": "r²SCAN+rVV10", "program": "dft", "energy_above_hull_meV_per_atom": 51, "magnetic_order": "none"}, "notes_on_the_results": {"notes": ["The direction of the lowest principal value lies 10° from the normal to a and b.", "The conductivity would be 10% higher without four-phonon scattering, and unchanged in the relaxation-time approximation.", "Our own correction for the longest sound waves, which phono3py's mesh samples poorly, gives 13% of the conductivity.", "The grains' walls are taken to scatter every phonon. The conductivity in grains includes 0.27 W/(m K) of tunnelling, which was calculated again with the walls' scattering added to the modes' widths. The values by axis within one grain include tunnelling.", "Tunnelling isn't calculated again for the mean values without four-phonon scattering and with one isotope of each element, but is held at 0.27 W/(m K).", "By the fitted force constants, the lowest optical mode at Γ is 32 cm⁻¹, moving the atoms mostly along a, with 85% of its kinetic energy on Bi and 14% on S (11% on S1); and the lowest mode of the waves that double the cell, at q = (1/2, 0, 0), is 24 cm⁻¹, with 56% of its kinetic energy on Bi, 34% on S (14% on S3 and 10% on S1) and 10% on Al. Under 40 cm⁻¹ the fit can be off by tens of cm⁻¹, and can hide a weak instability. A mode can be low because its atoms are heavy, so these shares needn't show which atom is held most loosely.", "At 600 K its phonons are strongly damped. Heat then also shifts their frequencies, which is left out, and can change the value by a third or more.", "A separate calculation of its harmonic spectrum, by frozen waves, found no imaginary mode at its own wavevectors."]}, "run_times": {"this_property": ["Drawing of randomly displaced supercells: 2 s on 4 vCPUs (AMD EPYC).", "r²SCAN+rVV10 single point, 74 runs: from 11 s (60 atoms, 2×2×2 k-mesh) to 33 s (100 atoms, 9 k-points) on 16 vCPUs (AMD EPYC), summing to 23 min.", "r²SCAN DFPT permittivity and Born charges with their ground state (20 atoms, 36 k-points, further k-points of its own for the field's response): 25 s on 16 vCPUs (AMD EPYC).", "phono3py and FourPhonon, phonon Boltzmann transport with three-phonon scattering and randomly sampled four-phonon processes, after a fit of force constants to given forces (20 atoms, 315 three-phonon q-points): 6.2 min on 16 vCPUs (AMD EPYC).", "Together these used 7.8 vCPU-hours."]}}